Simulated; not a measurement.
{"subject": "A step of wet etching: the Si–H bond of Si(OH)F₂–H, attacked in water by peracetic acid, as an oxidant, with 3 further water molecules", "context": "The molecule can be a dissolved product of etching. The etchant is met in mixtures of HF, H₂O₂ and acetic acid. Clusters and etchants are crossed systematically, so this needn't be a workable etch, and one step's rate isn't a film's etch rate.", "cluster_smiles": "O[Si:1](F)(F)[H:2]", "etchant_smiles": "[OH:3][O:4]C(C)=O", "numbered_atoms": "1 is the centre, 2 leaves it, and 3 or an atom like it attacks, and parts from 4. Protons on N, O, S and halogens are free to move, so the names are of the starting forms.", "total_charge": 0, "method": {"search": "A learned potential (OrbMol-v2), with a correction for the solvent that we fitted to DFT, searched at random for the complexes, intermediates and saddles, with protons passing directly or by way of the other molecules. It kept only paths on which the named etchant breaks the named bond, though a water may bind the centre too, and which leave the cluster's other bonds whole. So an attack by another of the molecules, on another bond or on a capping group may be faster. Most of that search ran on a quicker network that we taught to copy the potential, which then refined the lowest. All structures are closed shells, so no path by way of radicals, or of the solid's own electrons and holes, was searched.", "structures_and_vibrations": "B3LYP-D4 in PySCF, in a C-PCM continuum of water with SMD's radii (but at least 2 Å for metals), then converged the lowest candidates, followed each saddle downhill to both its ends by relaxations in short steps, and gave the vibrations, by differences of its forces. Its basis is def2-SVP on H to F, and def2-TZVP on heavier atoms without the main groups' f functions, with diffuse functions on N, chalcogens and halogens. Every structure, vibration and energy here is from DFT or beyond. ", "energies": "Final energies are single points by PySCF, in the def2-TZVPD basis with density fitting, in SMD's continuum of water at 25 °C, with SMD18's radii for Br and I and at least 2 Å for each metal. Elements past Kr have def2's scalar-relativistic core potentials, and there is no other relativity, no spin–orbit coupling and no counterpoise correction. The second continuum is C-PCM, with 1.2 times the van der Waals radii (1.32 Å for H, and at least 2.4 Å for metals) and no surface tensions. The values in a vacuum are on the same structures. There most ions with two or more negative charges don't bind their last electrons, which only the basis holds in. CCSD(T) is a composite estimate of its basis limit in a vacuum, with ωB97M-V's solvation energy added: Hartree–Fock in quadruple zeta, MP2's correlation extrapolated from triple and quadruple zeta (both by PySCF), and Psi4's DLPNO-CCSD(T) less its local MP2 in triple zeta, with its normal cut-offs, but for a tight one on pairs and looser ones on triples. The bases are jun-cc-pV(n+d)Z for H, B to F and Al to Cl, cc-pwCVnZ for the d block, and aug-cc-pwCVnZ less its highest diffuse shell for the heavier p block, with core potentials from Cu on. The d block's outer cores and the heavier p block's d shells are correlated, and other cores are frozen. On 14 small reactions of ours, the local approximation was 0.014 eV (0.6% of their mean size) from canonical CCSD(T) on average, and at most 0.04 eV (3%), and bound every complex a little too weakly.", "charges_and_bond_orders": "Charges, Wiberg's bond orders (both in intrinsic atomic orbitals) and frontier levels are ωB97M-V's in SMD. Atoms are numbered by their lines in that point's own structure, and angles are in degrees.", "free_energies": "A free energy adds to each method's energy the zero-point and thermal terms of a rigid rotor and harmonic oscillator, with Grimme's free-rotor entropy for soft modes, at 1 mol/L. Each state is the lowest arrangement that was found for it, with no symmetry number or entropy of conformers, so values are for one bond. Changes of conformer and of hydrogen bonds, the moves of protons away from an intermediate's centre or within the reactants' and products' complexes, and a metal's uptake of water are all taken to be fast.", "barriers_and_rates": "The barrier is the largest rise in free energy along the path, from the separate reactants, their complex, or any intermediate that is reached before that rise's top. B3LYP-D4, with estimated thermal terms, judges which minima off the path are so reached. But where such a minimum seemed deep enough to raise the barrier, and its way in lay within about 30 kJ/mol of that top, ωB97M-V at 25 °C settles it for all methods. Every method's barrier is along the path that is lowest by ωB97M-V, which needn't be its own lowest. Rates are Eyring's, with no tunnelling or recrossing. The continuum is that of pure water at 25 °C at every temperature, which is a rough stand-in for a hot or concentrated bath, and its own entropy is counted in the energy. Bringing molecules together costs a gas's entropy here, so a barrier from the separate reactants probably grows too fast with temperature, by roughly 15 kJ/mol in 100 K, and these rates give no reliable activation energy."}, "known_errors": "These calculations missed their check against measurements, in every method. On 31 measured rates of molecules in water, ωB97M-V's barriers are 13 kJ/mol (17%) off on average, which is over a hundredfold in rate. It orders 49 of 53 clearly different pairs of molecules' rates rightly, but its differences are about as far off as the measured ones are large. Against 19 etch rates of Si, Ge and their compounds, each taken as one site's barrier, it's 27 kJ/mol (30%) off, and orders only 16 of 21 clear pairs rightly, so it doesn't predict selectivities. Its 22 activation energies are 30 kJ/mol (51%) too low on average. No molecule tested an oxidation, fluoride's attack on Si, or any bond of Si or Ge but Si–O, and nothing tested HfO₂, ZrO₂, a low-k film or any III–V compound but AlN. For Si–Si and Si–H bonds, ωB97M-V's barriers are 4 kJ/mol (5%) off on average against five etch rates of silicon, in baths with no oxidant. In our oxidations by peroxides, ωB97M-V is on average 14 kJ/mol (about 12% of the barrier) above CCSD(T) at 100 highest saddles whose O–O is over 1.7 Å, by up to 49, but on average level with it at 292 shorter ones. So a barrier with a long O–O is probably too high, and its choice between two mechanisms with unlike O–O lengths is unreliable. The products' complex is the lowest oxidised form that was found, which may lie further steps beyond the last saddle. In our own tests, three new searches in place of the one, with an earlier and less thorough way of following them up, moved 102 barriers by 4 kJ/mol (6%) on average, 13 of them by over 10, and by at most 26. Converging and vibrating the structures again in a triple-zeta basis on every atom moved 21 smaller cases' barriers by 1.2 kJ/mol (1.4%) on average, and by at most 4. The forces leave out the grid's response. Adding it, on a finer grid, moved 34 structures' free energies by 0.3 kJ/mol on average (0.4% of a typical barrier), and by at most 3.", "separate_reactants": {"about": "The zero of every level is the cluster alone at 1 mol/L, and the etchant together with its waters at 1 mol/L, each in the continuum.", "cluster": {"centre": "Si2", "centre's_charge": 1.83, "centre's_neighbours": [{"atoms": "Si2–H6", "group": "H, which leaves", "length_ang": 1.456, "bond_order": 0.87, "charge": -0.19}, {"atoms": "Si2–O1", "group": "OH", "length_ang": 1.611, "bond_order": 0.82, "charge": -0.91, "hydrogen_bonds_accepted": 0, "angle_from_the_leaving_atom": 110}, {"atoms": "Si2–F3", "group": "F", "length_ang": 1.605, "bond_order": 0.63, "charge": -0.58, "hydrogen_bonds_accepted": 0, "angle_from_the_leaving_atom": 110}, {"atoms": "Si2–F4", "group": "F", "length_ang": 1.605, "bond_order": 0.63, "charge": -0.58, "hydrogen_bonds_accepted": 0, "angle_from_the_leaving_atom": 110}], "highest_filled_eV": -12.72, "lowest_empty_eV": 0.904}, "etchant_with_its_waters": {"molecules": "C₂H₄O₃ + 3 H₂O", "highest_filled_eV": -11.032}}, "mechanism": "oxidation in several steps", "lowest_path_found": [{"point": "the reactants' complex", "molecules": "C₂H₄O₃ + SiH₂OF₂ + 3 H₂O", "free_energy_at_25_C_kJ_per_mol": {"ωB97M-V": 22.0, "PBE0-D3(BJ)": 19.7, "r²SCAN-D4": 18.0, "LC-ωPBE-D3(BJ)": 22.2, "CCSD(T)": 22.9, "ωB97M-V in C-PCM": 30.6}, "energy_without_thermal_terms_by_ωB97M-V_kJ_per_mol": -32.4, "centre": "Si2", "centre's_charge": 1.8, "centre's_neighbours": [{"atoms": "Si2–H5", "group": "H, which leaves", "length_ang": 1.457, "bond_order": 0.86, "charge": -0.2}, {"atoms": "Si2–O1", "group": "OH", "length_ang": 1.599, "bond_order": 0.84, "charge": -0.92, "hydrogen_bonds_accepted": 1, "angle_from_the_leaving_atom": 113}, {"atoms": "Si2–F3", "group": "F", "length_ang": 1.612, "bond_order": 0.62, "charge": -0.59, "hydrogen_bonds_accepted": 0, "angle_from_the_leaving_atom": 108}, {"atoms": "Si2–F4", "group": "F", "length_ang": 1.607, "bond_order": 0.63, "charge": -0.58, "hydrogen_bonds_accepted": 0, "angle_from_the_leaving_atom": 110}]}, {"point": "saddle 1", "what": "Between the two ends of its descents, Si2–O6 forms and H15 moves from O6 to O13.", "unstable_mode_per_cm": "489i", "that_mode_mostly_changes": ["O6–H15", "O13–H15"], "free_energy_at_25_C_kJ_per_mol": {"ωB97M-V": 38.0, "PBE0-D3(BJ)": 32.0, "r²SCAN-D4": 24.5, "LC-ωPBE-D3(BJ)": 36.6, "CCSD(T)": 47.5, "ωB97M-V in C-PCM": 44.0}, "energy_without_thermal_terms_by_ωB97M-V_kJ_per_mol": -11.2, "centre": "Si2", "centre's_charge": 1.75, "centre's_neighbours": [{"atoms": "Si2–H5", "group": "H, which leaves", "length_ang": 1.464, "bond_order": 0.82, "charge": -0.22}, {"atoms": "Si2–O1", "group": "OH", "length_ang": 1.641, "bond_order": 0.75, "charge": -0.9, "hydrogen_bonds_accepted": 1, "angle_from_the_leaving_atom": 122}, {"atoms": "Si2–F3", "group": "F", "length_ang": 1.649, "bond_order": 0.56, "charge": -0.62, "hydrogen_bonds_accepted": 0, "angle_from_the_leaving_atom": 98}, {"atoms": "Si2–F4", "group": "F", "length_ang": 1.62, "bond_order": 0.61, "charge": -0.59, "hydrogen_bonds_accepted": 0, "angle_from_the_leaving_atom": 119}, {"atoms": "Si2–O6", "group": "O(O)", "length_ang": 2.13, "bond_order": 0.28, "charge": -0.43, "hydrogen_bonds_accepted": 1, "angle_from_the_leaving_atom": 75}], "other_changing_bonds": [{"atoms": "O6–H15", "length_ang": 1.225, "bond_order": 0.41}, {"atoms": "O13–H15", "length_ang": 1.194, "bond_order": 0.43}]}, {"point": "intermediate 1", "what": "an adduct", "molecules": "SiC₂H₅O₄F₂⁻ + H₃O⁺ + 2 H₂O", "free_energy_at_25_C_kJ_per_mol": {"ωB97M-V": 35.6, "PBE0-D3(BJ)": 32.9, "r²SCAN-D4": 22.7, "LC-ωPBE-D3(BJ)": 35.8, "CCSD(T)": 46.2, "ωB97M-V in C-PCM": 43.7}, "energy_without_thermal_terms_by_ωB97M-V_kJ_per_mol": -29.7, "centre": "Si2", "centre's_charge": 1.72, "centre's_neighbours": [{"atoms": "Si2–H5", "group": "H, which leaves", "length_ang": 1.474, "bond_order": 0.83, "charge": -0.25}, {"atoms": "Si2–O1", "group": "OH", "length_ang": 1.683, "bond_order": 0.69, "charge": -0.88, "hydrogen_bonds_accepted": 1, "angle_from_the_leaving_atom": 121}, {"atoms": "Si2–F3", "group": "F", "length_ang": 1.696, "bond_order": 0.51, "charge": -0.65, "hydrogen_bonds_accepted": 0, "angle_from_the_leaving_atom": 92}, {"atoms": "Si2–F4", "group": "F", "length_ang": 1.728, "bond_order": 0.45, "charge": -0.62, "hydrogen_bonds_accepted": 1, "angle_from_the_leaving_atom": 91}, {"atoms": "Si2–O6", "group": "O(O)", "length_ang": 1.747, "bond_order": 0.59, "charge": -0.52, "hydrogen_bonds_accepted": 0, "angle_from_the_leaving_atom": 119}]}, {"point": "saddle 2", "what": "Between the two ends of its descents, H19 moves from O11 to O1.", "unstable_mode_per_cm": "474i", "that_mode_mostly_changes": ["O1–H19", "O11–H19"], "free_energy_at_25_C_kJ_per_mol": {"ωB97M-V": 35.3, "PBE0-D3(BJ)": 33.4, "r²SCAN-D4": 21.1, "LC-ωPBE-D3(BJ)": 33.0, "CCSD(T)": 46.3, "ωB97M-V in C-PCM": 44.2}, "energy_without_thermal_terms_by_ωB97M-V_kJ_per_mol": -14.8, "note": "By ωB97M-V, with the thermal terms, it lies under a neighbouring minimum, and so is no barrier from that side.", "centre": "Si2", "centre's_charge": 1.72, "centre's_neighbours": [{"atoms": "Si2–H5", "group": "H, which leaves", "length_ang": 1.474, "bond_order": 0.83, "charge": -0.24}, {"atoms": "Si2–O1", "group": "OH", "length_ang": 1.709, "bond_order": 0.62, "charge": -0.79, "hydrogen_bonds_accepted": 1, "angle_from_the_leaving_atom": 120}, {"atoms": "Si2–F3", "group": "F", "length_ang": 1.69, "bond_order": 0.51, "charge": -0.65, "hydrogen_bonds_accepted": 0, "angle_from_the_leaving_atom": 92}, {"atoms": "Si2–F4", "group": "F", "length_ang": 1.698, "bond_order": 0.49, "charge": -0.65, "hydrogen_bonds_accepted": 0, "angle_from_the_leaving_atom": 92}, {"atoms": "Si2–O6", "group": "O(O)", "length_ang": 1.743, "bond_order": 0.6, "charge": -0.52, "hydrogen_bonds_accepted": 0, "angle_from_the_leaving_atom": 122}], "other_changing_bonds": [{"atoms": "O1–H19", "length_ang": 1.222, "bond_order": 0.4}, {"atoms": "O11–H19", "length_ang": 1.192, "bond_order": 0.43}]}, {"point": "intermediate 2", "what": "an adduct", "molecules": "SiC₂H₆O₄F₂ + 3 H₂O", "free_energy_at_25_C_kJ_per_mol": {"ωB97M-V": 34.9, "PBE0-D3(BJ)": 35.0, "r²SCAN-D4": 25.0, "LC-ωPBE-D3(BJ)": 34.2, "CCSD(T)": 42.1, "ωB97M-V in C-PCM": 41.5}, "energy_without_thermal_terms_by_ωB97M-V_kJ_per_mol": -18.8, "centre": "Si2", "centre's_charge": 1.74, "centre's_neighbours": [{"atoms": "Si2–H5", "group": "H, which leaves", "length_ang": 1.471, "bond_order": 0.83, "charge": -0.24}, {"atoms": "Si2–O1", "group": "OH₂", "length_ang": 1.729, "bond_order": 0.57, "charge": -0.73, "hydrogen_bonds_accepted": 0, "angle_from_the_leaving_atom": 120}, {"atoms": "Si2–F3", "group": "F", "length_ang": 1.681, "bond_order": 0.52, "charge": -0.64, "hydrogen_bonds_accepted": 0, "angle_from_the_leaving_atom": 93}, {"atoms": "Si2–F4", "group": "F", "length_ang": 1.691, "bond_order": 0.5, "charge": -0.65, "hydrogen_bonds_accepted": 0, "angle_from_the_leaving_atom": 93}, {"atoms": "Si2–O6", "group": "O(O)", "length_ang": 1.735, "bond_order": 0.61, "charge": -0.52, "hydrogen_bonds_accepted": 0, "angle_from_the_leaving_atom": 121}], "imaginary_modes_counted_as_real_per_cm": ["35i"]}, {"point": "saddle 3", "what": "Between the two ends of its descents, Si2–O10 forms.", "unstable_mode_per_cm": "82i", "that_mode_mostly_changes": ["Si2–O10"], "free_energy_at_25_C_kJ_per_mol": {"ωB97M-V": 51.4, "PBE0-D3(BJ)": 55.5, "r²SCAN-D4": 47.8, "LC-ωPBE-D3(BJ)": 52.4, "CCSD(T)": 60.0, "ωB97M-V in C-PCM": 61.1}, "energy_without_thermal_terms_by_ωB97M-V_kJ_per_mol": -9.9, "centre": "Si2", "centre's_charge": 1.69, "centre's_neighbours": [{"atoms": "Si2–H5", "group": "H, which leaves", "length_ang": 1.467, "bond_order": 0.83, "charge": -0.23}, {"atoms": "Si2–O1", "group": "OH₂", "length_ang": 1.84, "bond_order": 0.46, "charge": -0.73, "hydrogen_bonds_accepted": 0, "angle_from_the_leaving_atom": 87}, {"atoms": "Si2–F3", "group": "F", "length_ang": 1.678, "bond_order": 0.53, "charge": -0.64, "hydrogen_bonds_accepted": 0, "angle_from_the_leaving_atom": 93}, {"atoms": "Si2–F4", "group": "F", "length_ang": 1.637, "bond_order": 0.58, "charge": -0.61, "hydrogen_bonds_accepted": 0, "angle_from_the_leaving_atom": 114}, {"atoms": "Si2–O6", "group": "O(O)", "length_ang": 1.765, "bond_order": 0.57, "charge": -0.51, "hydrogen_bonds_accepted": 1, "angle_from_the_leaving_atom": 145}, {"atoms": "Si2–O10", "group": "O(C)", "length_ang": 2.595, "bond_order": 0.1, "charge": -0.55, "hydrogen_bonds_accepted": 0, "angle_from_the_leaving_atom": 77}]}, {"point": "intermediate 3", "what": "an adduct", "molecules": "SiC₂H₆O₄F₂ + 3 H₂O", "free_energy_at_25_C_kJ_per_mol": {"ωB97M-V": 21.2, "PBE0-D3(BJ)": 25.6, "r²SCAN-D4": 16.4, "LC-ωPBE-D3(BJ)": 23.1, "CCSD(T)": 29.4, "ωB97M-V in C-PCM": 28.3}, "energy_without_thermal_terms_by_ωB97M-V_kJ_per_mol": -40.9, "centre": "Si2", "centre's_charge": 1.67, "centre's_neighbours": [{"atoms": "Si2–H5", "group": "H, which leaves", "length_ang": 1.482, "bond_order": 0.79, "charge": -0.27}, {"atoms": "Si2–O1", "group": "OH₂", "length_ang": 1.9, "bond_order": 0.4, "charge": -0.72, "hydrogen_bonds_accepted": 0, "angle_from_the_leaving_atom": 91}, {"atoms": "Si2–F3", "group": "F", "length_ang": 1.665, "bond_order": 0.53, "charge": -0.64, "hydrogen_bonds_accepted": 0, "angle_from_the_leaving_atom": 101}, {"atoms": "Si2–F4", "group": "F", "length_ang": 1.686, "bond_order": 0.52, "charge": -0.65, "hydrogen_bonds_accepted": 0, "angle_from_the_leaving_atom": 97}, {"atoms": "Si2–O6", "group": "O(O)", "length_ang": 1.82, "bond_order": 0.51, "charge": -0.52, "hydrogen_bonds_accepted": 0, "angle_from_the_leaving_atom": 88}, {"atoms": "Si2–O10", "group": "O(C)", "length_ang": 1.914, "bond_order": 0.38, "charge": -0.53, "hydrogen_bonds_accepted": 0, "angle_from_the_leaving_atom": 169}], "imaginary_modes_counted_as_real_per_cm": ["2i"]}, {"point": "saddle 4", "what": "Between the two ends of its descents, H5–O6 forms, Si2–H5 breaks and O6–O7 breaks.", "unstable_mode_per_cm": "755i", "that_mode_mostly_changes": ["H5–O6"], "free_energy_at_25_C_kJ_per_mol": {"ωB97M-V": 85.0, "PBE0-D3(BJ)": 72.6, "r²SCAN-D4": 37.1, "LC-ωPBE-D3(BJ)": 101.8, "CCSD(T)": 84.2, "ωB97M-V in C-PCM": 88.9}, "energy_without_thermal_terms_by_ωB97M-V_kJ_per_mol": 31.6, "centre": "Si2", "centre's_charge": 1.78, "centre's_neighbours": [{"atoms": "Si2–H5", "group": "H, which leaves", "length_ang": 1.574, "bond_order": 0.52, "charge": -0.16}, {"atoms": "Si2–O1", "group": "OH₂", "length_ang": 1.862, "bond_order": 0.42, "charge": -0.72, "hydrogen_bonds_accepted": 0, "angle_from_the_leaving_atom": 90}, {"atoms": "Si2–F3", "group": "F", "length_ang": 1.648, "bond_order": 0.56, "charge": -0.61, "hydrogen_bonds_accepted": 0, "angle_from_the_leaving_atom": 107}, {"atoms": "Si2–F4", "group": "F", "length_ang": 1.683, "bond_order": 0.53, "charge": -0.64, "hydrogen_bonds_accepted": 0, "angle_from_the_leaving_atom": 94}, {"atoms": "Si2–O6", "group": "O(O)", "length_ang": 1.711, "bond_order": 0.59, "charge": -0.51, "hydrogen_bonds_accepted": 1, "angle_from_the_leaving_atom": 65}, {"atoms": "Si2–O10", "group": "O(C)", "length_ang": 1.818, "bond_order": 0.45, "charge": -0.58, "hydrogen_bonds_accepted": 0, "angle_from_the_leaving_atom": 153}], "other_changing_bonds": [{"atoms": "H5–O6", "length_ang": 1.757, "bond_order": 0.24}, {"atoms": "O6–O7", "length_ang": 1.73, "bond_order": 0.6}], "other_imaginary_modes_counted_as_real_per_cm": ["26i"]}, {"point": "the products' complex", "molecules": "SiH₂O₂F₂ + C₂H₄O₂ + 3 H₂O", "free_energy_at_25_C_kJ_per_mol": {"ωB97M-V": -436.9, "PBE0-D3(BJ)": -436.5, "r²SCAN-D4": -438.1, "LC-ωPBE-D3(BJ)": -438.9, "CCSD(T)": -443.3, "ωB97M-V in C-PCM": -428.9}, "energy_without_thermal_terms_by_ωB97M-V_kJ_per_mol": -500.0, "centre": "Si2", "centre's_charge": 2.05, "centre's_neighbours": [{"atoms": "Si2–H5", "group": "H(O), which leaves", "length_ang": 2.297, "bond_order": 0, "charge": 0.4}, {"atoms": "Si2–O1", "group": "OH", "length_ang": 1.598, "bond_order": 0.84, "charge": -0.94, "hydrogen_bonds_accepted": 0}, {"atoms": "Si2–F3", "group": "F", "length_ang": 1.6, "bond_order": 0.63, "charge": -0.58, "hydrogen_bonds_accepted": 0}, {"atoms": "Si2–F4", "group": "F", "length_ang": 1.606, "bond_order": 0.62, "charge": -0.58, "hydrogen_bonds_accepted": 0}, {"atoms": "Si2–O6", "group": "OH", "length_ang": 1.61, "bond_order": 0.79, "charge": -0.93, "hydrogen_bonds_accepted": 1}]}], "barrier": {"at_25_C_kJ_per_mol": {"ωB97M-V": 85.0, "PBE0-D3(BJ)": 72.6, "r²SCAN-D4": 47.8, "LC-ωPBE-D3(BJ)": 101.8, "CCSD(T)": 84.2, "ωB97M-V in C-PCM": 88.9}, "range_over_the_methods_kJ_per_mol": 54.0, "that_range_as_percent_of_ωB97M-V's_barrier": 64, "by_ωB97M-V_it_runs": "from the separate reactants to saddle 4", "its_parts_by_ωB97M-V_kJ_per_mol": {"energy_in_a_vacuum": 64.7, "the_continuum": -33.1, "zero_point_energy": 2.7, "thermal_enthalpy": 0.2, "minus_T_times_entropy": 50.6}, "the_same_rise_by_the_structures'_B3LYP-D4_kJ_per_mol": 71.2}, "rates": [{"celsius": 25, "barrier_by_ωB97M-V_kJ_per_mol": 85.0, "log10_of_the_rate_per_second_with_1_mol_per_L_of_etchant": {"ωB97M-V": -2.1, "PBE0-D3(BJ)": 0.1, "r²SCAN-D4": 4.4, "LC-ωPBE-D3(BJ)": -5.0, "CCSD(T)": -2.0, "ωB97M-V in C-PCM": -2.8}, "log10_of_the_dilute_rate_constant_from_the_separate_reactants_by_ωB97M-V_L_per_mol_s": -2.1}, {"celsius": 80, "barrier_by_ωB97M-V_kJ_per_mol": 94.7, "log10_of_the_rate_per_second_with_1_mol_per_L_of_etchant": {"ωB97M-V": -1.1, "PBE0-D3(BJ)": 0.7, "r²SCAN-D4": 4.3, "LC-ωPBE-D3(BJ)": -3.6, "CCSD(T)": -1.0, "ωB97M-V in C-PCM": -1.7}}], "another_path": {"mechanism": "oxidation in several steps", "points": ["the reactants' complex", "saddle 1", "intermediate 1", {"point": "saddle 5", "what": "Between the two ends of its descents, H5–O6 forms, Si2–H5 breaks, O6–O7 breaks and H22 moves from O12 to O10.", "unstable_mode_per_cm": "606i", "that_mode_mostly_changes": ["H5–O6", "O6–O7"], "free_energy_at_25_C_kJ_per_mol": {"ωB97M-V": 85.3, "PBE0-D3(BJ)": 62.5, "r²SCAN-D4": 25.4, "LC-ωPBE-D3(BJ)": 102.4, "CCSD(T)": 79.6, "ωB97M-V in C-PCM": 92.9}, "energy_without_thermal_terms_by_ωB97M-V_kJ_per_mol": 26.8, "centre": "Si2", "centre's_charge": 1.83, "centre's_neighbours": [{"atoms": "Si2–H5", "group": "H, which leaves", "length_ang": 1.575, "bond_order": 0.51, "charge": -0.17}, {"atoms": "Si2–O1", "group": "OH", "length_ang": 1.662, "bond_order": 0.69, "charge": -0.88, "hydrogen_bonds_accepted": 1, "angle_from_the_leaving_atom": 93}, {"atoms": "Si2–F3", "group": "F", "length_ang": 1.647, "bond_order": 0.57, "charge": -0.61, "hydrogen_bonds_accepted": 0, "angle_from_the_leaving_atom": 162}, {"atoms": "Si2–F4", "group": "F", "length_ang": 1.633, "bond_order": 0.59, "charge": -0.6, "hydrogen_bonds_accepted": 0, "angle_from_the_leaving_atom": 94}, {"atoms": "Si2–O6", "group": "O(O)", "length_ang": 1.685, "bond_order": 0.67, "charge": -0.54, "hydrogen_bonds_accepted": 1, "angle_from_the_leaving_atom": 64}], "other_changing_bonds": [{"atoms": "H5–O6", "length_ang": 1.723, "bond_order": 0.23}, {"atoms": "O6–O7", "length_ang": 1.703, "bond_order": 0.63}]}, "the products' complex"], "barrier_at_25_C_kJ_per_mol": {"ωB97M-V": 85.3, "PBE0-D3(BJ)": 62.5, "r²SCAN-D4": 25.4, "LC-ωPBE-D3(BJ)": 102.4, "CCSD(T)": 79.6, "ωB97M-V in C-PCM": 92.9}}, "other_minima": [{"point": "intermediate 4", "what": "an adduct", "molecules": "SiH₄O₂F₂ + C₂H₄O₃ + 2 H₂O", "free_energy_at_25_C_kJ_per_mol": {"ωB97M-V": 28.2, "PBE0-D3(BJ)": 31.7, "r²SCAN-D4": 27.3, "LC-ωPBE-D3(BJ)": 29.6, "CCSD(T)": 33.7, "ωB97M-V in C-PCM": 32.4}, "energy_without_thermal_terms_by_ωB97M-V_kJ_per_mol": -31.2, "centre": "Si2", "centre's_charge": 1.74, "centre's_neighbours": [{"atoms": "Si2–H5", "group": "H, which leaves", "length_ang": 1.469, "bond_order": 0.82, "charge": -0.24}, {"atoms": "Si2–O1", "group": "OH", "length_ang": 1.658, "bond_order": 0.73, "charge": -0.92, "hydrogen_bonds_accepted": 0, "angle_from_the_leaving_atom": 125}, {"atoms": "Si2–F3", "group": "F", "length_ang": 1.69, "bond_order": 0.52, "charge": -0.65, "hydrogen_bonds_accepted": 0, "angle_from_the_leaving_atom": 93}, {"atoms": "Si2–F4", "group": "F", "length_ang": 1.636, "bond_order": 0.59, "charge": -0.61, "hydrogen_bonds_accepted": 0, "angle_from_the_leaving_atom": 119}, {"atoms": "Si2–O12", "group": "OH₂", "length_ang": 1.92, "bond_order": 0.39, "charge": -0.71, "hydrogen_bonds_accepted": 0, "angle_from_the_leaving_atom": 85}]}], "net_reaction": {"about": "That bond's reaction with the neutral reagent, between separate molecules in the continuum with no explicit water, each at 1 mol/L but for water, which is pure. The path's own products may differ from these, as by taking up water. Against eight measured equilibria, ωB97M-V's net reactions are 28 kJ/mol (109%) too favourable for the four in which HF replaces a borate's OH, and 6 (47%) off on average for the rest.", "smiles": "CC(=O)OO + O[SiH](F)F >> CC(=O)O + O[Si](O)(F)F", "free_energy_at_25_C_kJ_per_mol": {"ωB97M-V": -446.9, "PBE0-D3(BJ)": -439.2, "r²SCAN-D4": -436.9, "LC-ωPBE-D3(BJ)": -448.5, "CCSD(T)": -457.0, "ωB97M-V in C-PCM": -442.7}, "energy_without_thermal_terms_by_ωB97M-V_kJ_per_mol": -454.3}, "other_saddles_or_held_points": {"about": "These are the structures' own B3LYP-D4 energies, with no thermal terms, above the reactants' complex. None is on the paths above.", "list": [{"between": ["intermediate 2", "an adduct"], "is_a_saddle": true, "energy_kJ_per_mol": 34.1, "changing_bonds_ang": ["Si–O 3.00"]}, {"between": ["the reactants' complex", "intermediate 4"], "is_a_saddle": true, "energy_kJ_per_mol": 41.8, "changing_bonds_ang": ["Si–O 2.29"]}, {"between": ["intermediate 3", "intermediate 1"], "is_a_saddle": true, "energy_kJ_per_mol": 44.7, "changing_bonds_ang": ["O–H 1.40", "Si–O 2.53", "O–H 1.07"]}, {"between": ["intermediate 1", "an adduct"], "is_a_saddle": true, "energy_kJ_per_mol": 45.8, "changing_bonds_ang": ["O–H 1.31", "Si–O 2.56", "O–H 1.12"]}, {"between": ["intermediate 4", "a side reaction's product"], "is_a_saddle": true, "energy_kJ_per_mol": 51.6, "changing_bonds_ang": ["O–Si 2.02", "Si–O 2.04", "O–H 1.19", "O–H 1.59", "O–H 1.23"]}, {"between": ["the products' complex", "an adduct"], "is_a_saddle": true, "energy_kJ_per_mol": 54.5, "changing_bonds_ang": ["Si–H 1.56", "H–O 1.71", "O–O 1.72"]}]}, "starts_in_the_search": 8623, "series": ["Si–H, with OH or F on the centre, in which what changes is the number of F groups on the centre", "Si(OH)F₂–H with each etchant"], "structures_ang": {"the separate cluster": ["O -0.076 -0.107 1.267", "Si -0.132 0.186 -0.316", "F -0.520 -1.137 -1.138", "F 1.315 0.588 -0.883", "H 0.504 -0.777 1.667", "H -1.091 1.247 -0.597"], "the reactants' complex": ["O -0.021 1.776 0.280", "Si -1.409 2.562 0.167", "F -1.149 4.133 -0.080", "F -2.236 2.117 -1.137", "H -2.235 2.434 1.361", "O -0.570 -1.804 2.046", "O -0.583 -1.926 0.621", "C -1.585 -1.226 0.030", "C -1.549 -1.424 -1.456", "O -2.377 -0.545 0.642", "O 2.909 -0.904 0.208", "O 1.195 0.106 2.173", "O 1.432 0.666 -1.516", "H 0.518 1.368 -0.486", "H 0.122 -1.067 2.170", "H -2.520 -1.830 -1.776", "H -1.419 -0.438 -1.927", "H -0.739 -2.095 -1.766", "H 3.865 -0.736 0.225", "H 2.823 -1.866 0.101", "H 1.889 -0.241 1.567", "H 0.745 0.794 1.638", "H 0.908 0.098 -2.103", "H 1.985 0.048 -0.980"], "saddle 1": ["O 0.368 -1.141 -1.340", "Si -1.179 -0.702 -1.669", "F -1.539 -1.953 -2.682", "F -1.328 0.479 -2.768", "H -2.261 -0.910 -0.704", "O -0.983 0.907 -0.288", "O -0.276 2.129 -0.545", "C 1.066 2.032 -0.460", "C 1.712 3.370 -0.634", "O 1.649 0.982 -0.254", "O 0.696 -3.237 0.484", "O -0.914 -2.127 2.366", "O -0.788 0.436 2.077", "H 0.894 -0.468 -0.847", "H -0.871 0.680 0.910", "H 2.128 3.671 0.340", "H 1.000 4.129 -0.978", "H 2.544 3.268 -1.345", "H 0.616 -2.590 -0.251", "H 0.386 -4.079 0.117", "H -1.821 -2.432 2.211", "H -0.360 -2.583 1.678", "H -0.828 -0.580 2.194", "H 0.089 0.717 2.388"], "intermediate 1": ["O -0.573 -0.755 -2.287", "Si 0.764 -1.303 -1.425", "F 1.775 -0.128 -2.113", "F -0.263 -2.427 -0.609", "H 1.600 -2.406 -1.932", "O 1.016 -0.708 0.198", "O 1.980 0.335 0.365", "C 1.429 1.511 0.697", "C 2.478 2.562 0.879", "O 0.230 1.690 0.826", "O -2.913 -0.235 -1.045", "O -1.905 0.203 1.231", "O -1.345 -2.211 1.856", "H -0.373 -0.033 -2.903", "H -2.362 0.069 0.303", "H 2.362 2.998 1.883", "H 3.491 2.162 0.754", "H 2.295 3.356 0.139", "H -3.317 0.544 -1.457", "H -2.096 -0.432 -1.576", "H -1.669 -0.741 1.568", "H -1.043 0.689 1.060", "H -0.871 -2.429 1.023", "H -0.689 -2.314 2.564"], "saddle 2": ["O -1.870 0.036 0.540", "Si -1.630 -0.902 -0.869", "F -0.845 -2.090 0.041", "F -2.310 0.356 -1.786", "H -2.665 -1.852 -1.315", "O -0.216 -0.575 -1.835", "O 0.944 -1.380 -1.606", "C 1.772 -0.869 -0.673", "C 2.948 -1.771 -0.461", "O 1.559 0.172 -0.082", "O -1.878 2.446 0.428", "O -0.573 -0.590 2.761", "O 0.409 2.621 -0.776", "H -1.399 -0.247 1.380", "H -0.986 2.621 -0.032", "H 3.860 -1.161 -0.421", "H 2.819 -2.264 0.516", "H 3.027 -2.536 -1.244", "H -1.921 1.257 0.504", "H -1.820 2.825 1.321", "H 0.374 -0.620 2.548", "H -0.654 0.113 3.425", "H 0.775 1.720 -0.630", "H 0.280 2.690 -1.735"], "intermediate 2": ["O -0.675 0.387 -1.655", "Si 0.881 1.134 -1.541", "F 0.375 1.844 -0.105", "F 1.337 0.265 -2.919", "H 1.113 2.432 -2.194", "O 2.185 0.272 -0.786", "O 2.464 0.557 0.588", "C 1.732 -0.187 1.444", "C 2.057 0.166 2.861", "O 0.915 -1.007 1.076", "O -2.530 0.482 0.008", "O -1.665 -0.915 2.138", "O -1.369 -1.232 -3.526", "H -0.923 -0.267 -2.401", "H -2.707 1.385 0.315", "H 1.179 0.678 3.287", "H 2.220 -0.763 3.426", "H 2.933 0.821 2.935", "H -1.439 0.466 -0.930", "H -2.260 -0.032 0.821", "H -0.735 -1.089 1.879", "H -2.072 -1.790 2.233", "H -2.245 -1.614 -3.353", "H -0.773 -1.995 -3.601"], "saddle 3": ["O 1.227 -0.516 -0.396", "Si 0.929 0.851 -1.590", "F 0.537 2.083 -2.661", "F 2.377 1.507 -1.197", "H 1.012 -0.152 -2.658", "O -0.147 1.634 -0.431", "O -1.025 0.811 0.336", "C -1.717 -0.047 -0.442", "C -2.746 -0.800 0.333", "O -1.460 -0.160 -1.626", "O 1.639 -0.052 2.111", "O 1.065 2.615 1.963", "O 0.285 -2.921 -0.731", "H 0.862 -1.444 -0.560", "H 1.466 0.922 2.178", "H -2.609 -1.874 0.141", "H -2.681 -0.590 1.408", "H -3.738 -0.506 -0.044", "H 1.356 -0.362 0.605", "H 1.846 3.175 1.839", "H 0.541 -3.309 -1.583", "H 0.685 2.505 1.068", "H -0.686 -2.901 -0.750", "H 0.981 -0.470 2.687"], "intermediate 3": ["O -1.203 -0.006 -1.261", "Si 0.130 -1.041 -2.134", "F -0.975 -2.285 -2.056", "F 1.340 -2.063 -2.712", "H -0.214 -0.426 -3.437", "O 1.286 0.339 -1.872", "O 1.934 0.318 -0.584", "C 1.546 -0.712 0.124", "C 2.152 -0.860 1.466", "O 0.709 -1.495 -0.366", "O -0.479 2.370 -0.241", "O -0.816 1.061 2.213", "O -2.202 -0.925 0.970", "H -1.649 -0.417 -0.450", "H 0.423 2.623 -0.497", "H 2.744 -1.789 1.472", "H 2.789 -0.002 1.709", "H 1.342 -0.966 2.202", "H -0.930 0.911 -0.979", "H -1.029 3.146 -0.435", "H -0.670 1.622 1.419", "H -1.287 1.628 2.842", "H -1.785 -0.229 1.541", "H -3.158 -0.802 1.068"], "saddle 4": ["O 0.333 -0.845 -1.142", "Si -1.281 -1.180 -0.274", "F -1.878 -1.376 -1.797", "F -2.813 -1.453 0.366", "H -0.731 -2.582 0.183", "O -0.479 -1.199 1.237", "O -0.477 0.411 1.869", "C -1.056 1.126 0.989", "C -1.195 2.589 1.232", "O -1.506 0.615 -0.089", "O 2.185 -1.678 2.027", "O 2.400 0.188 0.053", "O 0.378 0.093 -3.608", "H 0.316 -0.504 -2.087", "H 0.708 -0.570 -4.237", "H -0.649 3.119 0.436", "H -2.259 2.856 1.150", "H -0.801 2.868 2.216", "H 1.219 -1.633 1.867", "H 2.301 -1.419 2.954", "H 1.117 -0.420 -0.658", "H 2.467 -0.399 0.846", "H 2.204 1.070 0.404", "H -0.505 0.325 -3.938"], "the products' complex": ["O -0.348 1.913 1.941", "Si -1.122 2.072 0.552", "F -1.881 3.479 0.588", "F -0.091 2.232 -0.670", "H -2.142 0.014 0.567", "O -2.204 0.943 0.169", "O 0.805 -0.544 -2.167", "C 1.348 -0.806 -1.002", "C 2.825 -0.566 -0.932", "O 0.688 -1.188 -0.030", "O -1.804 -0.479 -2.253", "O -1.874 -1.513 0.918", "O 1.178 -0.144 2.458", "H 0.226 1.112 2.165", "H -2.077 0.117 -1.524", "H 2.978 0.502 -0.701", "H 3.307 -0.776 -1.896", "H 3.273 -1.165 -0.129", "H -2.067 -0.023 -3.068", "H -0.212 -0.584 -2.153", "H -1.757 -1.665 1.869", "H -0.968 -1.550 0.536", "H 1.110 -0.655 1.619", "H 0.812 -0.725 3.143"], "saddle 5": ["O -0.187 -2.042 -1.739", "Si -1.134 -0.677 -1.684", "F -0.220 0.272 -2.673", "F -2.407 -0.775 -2.701", "H -1.949 -1.184 -0.435", "O -1.216 0.374 -0.369", "O -0.492 1.912 -0.476", "C 0.788 1.898 -0.238", "C 1.440 3.244 -0.444", "O 1.444 0.906 0.099", "O 0.629 -3.139 0.615", "O 0.822 -0.917 1.836", "O -1.555 -0.102 2.377", "H 0.520 -2.068 -2.404", "H -1.679 0.212 1.457", "H 0.705 4.047 -0.577", "H 2.069 3.173 -1.346", "H 2.093 3.456 0.415", "H -0.067 -3.711 0.977", "H 0.299 -2.847 -0.272", "H 0.733 -1.843 1.377", "H 1.050 -0.244 1.113", "H -0.108 -0.638 2.161", "H -1.578 0.694 2.932"], "intermediate 4": ["O -1.240 1.544 -1.712", "Si -1.323 0.068 -2.463", "F -2.749 0.401 -3.306", "F -0.444 -0.038 -3.838", "H -1.866 -1.160 -1.868", "O -1.215 0.253 1.138", "O -0.849 -0.584 2.237", "C -0.116 -1.652 1.866", "C 0.152 -2.551 3.032", "O 0.261 -1.845 0.725", "O 2.111 1.513 -1.159", "O 0.298 -0.407 -1.549", "O 0.736 1.990 1.213", "H -1.949 2.156 -1.961", "H 1.259 1.902 0.383", "H -0.397 -3.491 2.866", "H -0.167 -2.101 3.980", "H 1.227 -2.782 3.057", "H 2.103 2.226 -1.819", "H 3.040 1.239 -1.086", "H 0.185 -0.839 -0.661", "H 1.003 0.293 -1.448", "H 0.424 2.908 1.221", "H -0.482 0.956 1.152"]}, "run_times": ["search by a learned potential (OrbMol-v2) plus a model of solvation (24 atoms): 705 s on 32 vCPUs (AMD EPYC).", "convergence of saddles, with the descents to their ends, by B3LYP-D4 in C-PCM water, in PySCF, 11 runs (24 atoms): 359 to 754 s each on 8 vCPUs (AMD EPYC, Intel Xeon).", "relaxation of the lowest candidates by B3LYP-D4 in C-PCM water, in PySCF, 7 runs (24 atoms): 45 to 453 s each on 8 vCPUs (AMD EPYC, Intel Xeon).", "vibrations by B3LYP-D4 in C-PCM water, in PySCF, 12 runs (18 to 24 atoms): 214 to 959 s each on 16 vCPUs (AMD EPYC, Intel Xeon).", "def2-TZVPD single points in PySCF, in four functionals in SMD water, and in ωB97M-V also in C-PCM and a vacuum, 17 runs (6 to 24 atoms): 44 to 1,249 s each on 4 vCPUs (AMD EPYC, Intel Xeon).", "search by a learned potential (OrbMol-v2) plus a model of solvation, 4 runs (6 to 9 atoms): 22 to 279 s each on 4 vCPUs (AMD EPYC).", "relaxation of the lowest candidates by B3LYP-D4 in C-PCM water, in PySCF, 5 runs (6 to 18 atoms): 30 to 246 s each on 4 vCPUs (AMD EPYC).", "vibrations by B3LYP-D4 in C-PCM water, in PySCF, 4 runs (6 to 9 atoms): 35 to 58 s each on 4 vCPUs (AMD EPYC).", "search by a learned potential (OrbMol-v2) plus a model of solvation (18 atoms): 634 s on 16 vCPUs (AMD EPYC)."]}